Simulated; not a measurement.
{"formula": "ScRuGe", "space_group": "Pnma", "property": "optical response and colour of a metal", "method": {"name": "r²SCAN", "program": "dft", "known_error": "In our tests on 21 metals, its reflectance near 633 nm missed the measured one by 4 percentage points in the median, but by 19 to 28 in copper, TiN and AuAl₂, and in an earlier test by 38 in VN."}, "notes": ["The spectrum is that of independent particles, without local fields or spin–orbit coupling. The free electrons' damping isn't calculated, but taken as 0.1 eV. The transitions between bands are smeared by 0.1 eV, and their lifetimes, which would smooth peaks and dips, are left out.", "A reflectance is a flat surface's at normal incidence, and the colour is that of its mirror reflection in daylight. They and ε are means over polarisations. The film is free-standing and has that mean ε, and the sunlight is AM1.5G. The sphere is far smaller than the wavelength, and a value for a range is a mean over photon energy.", "The lowest plasmon is taken as the first energy at which ε₁ rises through zero with an ε₂ under 2, or under 5 if that zero is sharp. The strongest peak of energy loss can lie far higher. Over 8 eV ε₁ often grazes zero, so the plasmon can be many eV wide, and another zero could have counted. Its energy hasn't been tested against measurement."], "values": {"unscreened_plasma_energy_of_free_electrons_eV": 3.19, "least_unscreened_plasma_energy_over_polarisations_eV": 2.32, "polarisation_of_plasmon_and_onset": "along b", "lowest_plasmon_eV": 18.81, "interband_onset_eV": null, "reflectance_percent": {"450 nm": 46, "550 nm": 50, "633 nm": 50, "650 nm": 50}, "permittivity_at_633_nm": {"ε1": 4.3, "ε2": 19}, "interband_ε2": {"0.5 eV": 38, "0.75 eV": 24, "1 eV": 25, "1.25 eV": 25, "1.5 eV": 23, "2 eV": 19, "3 eV": 15, "5 eV": 9.6}, "colour_CIELAB": {"L*": 76, "a*": -1, "b*": 3, "C*": 3}, "sunlight_absorbed_by_an_opaque_piece_percent": 48, "daylight_through_a_10_nm_film_percent": 24, "width_of_hyperbolic_range_eV": 0.0, "absorption_of_a_small_sphere_in_water_um2_per_um3": {"400 to 700 nm": 14, "700 to 1350 nm": 5.3}, "mean_interband_ε2_from_800_to_2500_nm": 25}, "structure": {"cell": {"a": 6.686, "b": 4.243, "c": 7.081}, "sites": [["Sc", "4c", 0.0072, 0.25, 0.1923], ["Ru", "4c", 0.3433, 0.25, 0.9424], ["Ge", "4c", 0.2123, 0.25, 0.6118]], "relaxed_in": "r²SCAN", "starting_structure": "a calculated one from the Alexandria database"}, "ground_state": {"method": "r²SCAN", "program": "dft", "energy_above_hull_meV_per_atom": 77, "magnetic_order": "none"}, "notes_on_the_results": {"notes": ["The free electrons' plasma energy is 3.19 eV (2.3 along a, 4.0 along b and 3.0 along c). The plasmon is given for light polarised along b, where the crystal conducts best. That polarisation's ε₁ first rises through zero at 0.97 eV, but with an ε₂ of 22 that is too damped to count as a plasmon. The lowest zero that is sharp, or has little loss, is the plasmon at 18.81 eV. By axis, the lowest plasmons are: 6.75 eV (a zero at 0.49 eV is too damped) along a, none under 8 eV (a zero at 0.97 eV is too damped) along b and none under 8 eV (a zero at 0.85 eV is too damped) along c.", "For light polarised along b, the ε₂ of the transitions between bands is already over 1 at 0.3 eV, the lowest energy that is looked at, so no onset is given. A clear window, in which it stays under 1 just above the plasmon, is looked for only where the plasmon lies under 5 eV.", "At 633 nm, depending on the polarisation, it reflects 44% along a, 51% along b and 54% along c, a contrast of 10 points.", "The absorption of a small sphere of it in water has no strong, clear peak between 0.5 and 5 eV, but rises to 54 μm² per μm³ by 5 eV. The sphere's plasmon needs ε₁ near −3.5 and a small ε₂.", "From 3.82 eV to 4.66 eV, ε₁ is negative for one polarisation and positive for another, and that is the widest of several such stretches. But to count as hyperbolic it has to be larger in size than ε₂ in both, and no such range is 0.05 eV wide. Within that stretch it comes nearest at 4.35 eV, where ε is 0.54 + 11i along a, 1.3 + 12i along b and −1.1 + 10i along c.", "The remaining notes are on the crystal's structure and ground state.", "The crystal lies 77 meV per atom above another structure of this formula, one from the Materials Project in space group P-62m."]}, "run_times": {"this_property": ["r²SCAN single point with independent-particle optics (12 atoms, 300 k-points, 150-point k-mesh for the optics, 184 bands, k·p interpolation between the k-points): 2.9 min on 4 vCPUs (Intel Xeon)."]}}